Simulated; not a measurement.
{"formula": "BaZn2P2", "space_group": "Pnma", "property": "band gap", "method": {"name": "HSE06, without phonons or spin–orbit coupling, but for the values that name the coupling", "program": "dft", "known_error": "In our tests on 27 semiconductors to which it gave under 1 eV, HSE06 missed the measured gap by 0.2 eV on average."}, "caution": "The crystal's structure or ground state is in some doubt; see the notes after the results.", "structure": {"cell": {"a": 9.752, "b": 4.117, "c": 10.551}, "sites": [["Ba", "4c", 0.2469, 0.25, 0.1724], ["Zn", "4c", 0.0471, 0.25, 0.8828], ["Zn", "4c", 0.0996, 0.25, 0.4483], ["P", "4c", 0.3511, 0.25, 0.4587], ["P", "4c", 0.4799, 0.25, 0.8418]], "relaxed_in": "r²SCAN", "starting_structure": "a calculated one from the Open Quantum Materials Database"}, "values": {"band_gap_eV": 0.94, "gap_type": "direct", "valence_top_at": "Γ", "conduction_bottom_at": "Γ", "least_direct_gap_eV": 0.94, "band_gap_with_spin_orbit_eV": 0.93}, "ground_state": {"method": "r²SCAN", "program": "dft", "energy_above_hull_meV_per_atom": 0, "band_gap_eV": 0.62, "magnetic_order": "none"}, "notes_on_the_results": {"notes": ["The gap with spin–orbit coupling is HSE06's, less the 0.01 eV that the coupling takes from the gap in r²SCAN on this structure.", "The remaining notes are on the crystal's structure and ground state.", "Only estimates put some other structures of this formula higher, so one may still be lower. They rest partly on a stored DFT result in the DFT code's r²SCAN+rVV10, shifted by a fit to the scale of the DFT code's r²SCAN, and partly on a structure that a learned potential relaxed, and DFT didn't."]}, "run_times": {"this_property": ["HSE06 single point with band energies (20 atoms, 63 k-points, bands at 2 k-points): 26 s on 32 vCPUs (AMD EPYC).", "r²SCAN+SOC single point with band energies (20 atoms, 40 k-points, with a search for the band edges over many further k-points): 24 s on 16 vCPUs (AMD EPYC).", "Together these used 20 vCPU-minutes.", "Of these, the runs added for a study of the band edges with spin–orbit coupling (methods run: r²SCAN+SOC) used 6.4 vCPU-minutes.", "A calculation may also rest on runs that weren't added for it."]}}